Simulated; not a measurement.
{"formula": "AgZrF6", "space_group": "P-1", "property": "relaxed structure and formation energy", "method": {"name": "r²SCAN", "program": "dft", "known_error": "On oxides and halides in our tests, it missed measured formation enthalpies by 0.07 eV per atom and volumes by 1% on average. Its competing phases and elements may have used one too. Put on one zero, their energies agreed within 0.13 meV per atom in nine of ten, but about one magnetic run in fifty ended in another state."}, "notes": ["A learned potential took the relaxation's first steps, and DFT finished it. No distortion of lower symmetry was looked for, except any that an order of spins or orbitals brings, so the crystal may be unstable against one.", "The hull is built from a list of measured and predicted phases of these elements, in the same method. Most of those were relaxed by a learned potential and then loosely by DFT, which in a few left the potential's cell as it was.", "In our tests the cohesive energies of 22 transition metals missed by 0.4 eV per atom on average, and a compound carries its elements' errors in proportion.", "A label such as F1 counts that element's sites, in the structure's order.", "The formation energy is relative to fcc Ag, ω-Zr (lower in r²SCAN than its usual form) and F₂ molecules.", "Its gap is called direct or indirect in the zone of the magnetic cell, which is twice as large as the crystal's primitive cell and folds its bands.", "r²SCAN can choose the wrong magnetic order, or give one to a crystal that really has none."], "caution": "Some of these results are doubtful; see the notes after them.", "values": {"formation_energy_eV_per_atom": -2.956, "energy_above_hull_meV_per_atom": 70, "cohesive_energy_eV_per_atom": 4.69, "band_gap_eV": 1.02, "gap_is_direct": false, "least_direct_gap_eV": 1.04, "density_g_per_cm3": 4.2, "volume_Å3_per_atom": 15.47, "magnetic_order": "antiferromagnetic", "kind_of_order_is_decided_in_this_method": true, "net_moment_μB_per_formula_unit": 0.0, "dimensions_of_bonding": 3, "is_polar": false, "nearest_neighbours_Å": {"Zr–F": 1.98, "Ag–F": 2.11}, "neighbours": {"Ag": "6 F (2 at 2.11, 2 at 2.12 and 2 at 2.44 Å) [AgF₆ octahedron, uneven bonds, angles 84 to 96°]", "Zr": "6 F (2 at 1.98 and 4 at 2.04 Å) [ZrF₆ octahedron]", "F1": "1 Zr at 2.04 Å and 1 Ag at 2.12 Å (Zr–F–Ag 144°)", "F2": "1 Zr at 2.04 Å and 1 Ag at 2.11 Å (Zr–F–Ag 138°)", "F3": "1 Zr at 1.98 Å and 1 Ag at 2.44 Å (Zr–F–Ag 138°)"}, "shortest_distances_of_other_pairs_Å": {"Ag–Zr": 3.87}, "lowest_mixture_of_other_formulas": [{"formula": "ZrF4", "space_group": "P2_1/c", "share_of_atoms": 0.625, "formation_energy_eV_per_atom": -4.045, "structure_is_from": "the Materials Project"}, {"formula": "AgF2", "space_group": "Pbca", "share_of_atoms": 0.375, "formation_energy_eV_per_atom": -1.328, "structure_is_from": "the Materials Project"}], "energy_above_that_mixture_meV_per_atom": 70}, "structure": {"cell": {"a": 5.294, "b": 5.248, "c": 5.757, "alpha": 64.97, "beta": 88.95, "gamma": 61.38}, "sites": [["Ag", "1a", 0, 0, 0], ["Zr", "1f", 0.5, 0, 0.5], ["F", "2i", 0.139, 0.1198, 0.2611], ["F", "2i", 0.2415, 0.1522, 0.7366], ["F", "2i", 0.4237, 0.4489, 0.2774]], "relaxed_in": "r²SCAN", "before_relaxation": {"source": "a calculated one from the Alexandria database", "space_group": "P-1", "cell": {"a": 5.442, "b": 5.472, "c": 5.875, "alpha": 64.19, "beta": 89.21, "gamma": 61.41}, "sites": [["Ag", "1a", 0, 0, 0], ["Zr", "1f", 0.5, 0, 0.5], ["F", "2i", 0.1475, 0.1127, 0.2576], ["F", "2i", 0.2423, 0.1381, 0.735], ["F", "2i", 0.4109, 0.4466, 0.279]]}}, "notes_on_the_results": {"notes": ["Through its 6 F, Ag shares corners with 6 Zr. Through its 6 F, Zr shares corners with 6 Ag.", "Learned potentials relaxed some other structures of this formula and put them higher, and DFT didn't calculate them, so one may still be lower.", "Without a U, the gap in r²SCAN of a compound with moments on an open d shell can be several times too narrow."]}, "run_times": {"relaxation_and_ground_state": ["The learned potential PET-MAD, first guess at the structure, which DFT may not use (8 atoms): 19 s on 4 vCPUs (AMD EPYC).", "r²SCAN single point, 2 runs (8 atoms): 9 s (180 k-points, light settings) and 12 s (80 k-points, spin-polarised) on 4 vCPUs (AMD EPYC).", "r²SCAN single point, 15 runs (spin-polarised): from 7 s (8 atoms, 180 k-points, light settings) to 17 s (16 atoms, 168 k-points) on 16 vCPUs (AMD EPYC), summing to 2.5 min.", "r²SCAN relaxation (8 atoms, 168 k-points, spin-polarised, 8 steps): 17 s on 16 vCPUs (AMD EPYC).", "r²SCAN single point with band energies, 2 runs (16 atoms, 168 k-points, spin-polarised): 22 s (bands at 59 k-points) and 27 s (bands at 145 k-points) on 16 vCPUs (AMD EPYC).", "Together these used 61 vCPU-minutes."]}}